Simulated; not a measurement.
{"material": "amorphous Ge₂₄As₁₀Te₄₂Se₂₄", "nominal_atomic_percent": {"As": 10.0, "Ge": 24.0, "Se": 24.0, "Te": 42.0}, "how_its_cells_were_made": "A learned potential (a NEP) cooled 6 melts of about 100 atoms (starting temperature 1200 K) at 0.7 K/ps, under 0.3 GPa, and another, PET-MAD, annealed them. VASP, in r²SCAN+rVV10 without spin, then relaxed each glass's atoms and volume at 0 K. The melts were cooled under a load, which was chosen to bring six trial glasses near their measured densities. So fast a quench leaves more disorder than a real glass has, and the composition may really crystallise or unmix.", "cell": "Number 4 of 6. One cell's values scatter about the glass's.", "atoms_in_the_cell": {"As": 10, "Ge": 24, "Se": 24, "Te": 42}, "structure": {"method": "A learned potential's quench, last relaxed in r²SCAN+rVV10 by our DFT code.", "cubic_cell_side_angstrom": 14.942, "positions_angstrom": {"As": [[2.5, 2.63, 6.22], [9.47, 0.67, 7.33], [3.29, 2.6, 8.66], [7.15, 8.62, 3.47], [9.55, 7.75, 0.7], [12.07, 8.95, 13.25], [11.04, 0.77, 0.2], [14.56, 11.26, 4.33], [1.84, 9.31, 1.84], [12.77, 13.06, 7.57]], "Ge": [[1.02, 13.52, 9.4], [10.92, 7.85, 2.75], [2.34, 8.02, 13.27], [14.88, 1.47, 0.19], [0.99, 4.69, 14.1], [14.09, 7.63, 3.5], [1.96, 5.53, 10.76], [8.83, 7.72, 11.19], [6.1, 14.89, 14.69], [9.04, 2.34, 0.45], [3.59, 14.06, 11.63], [11.91, 3.51, 7.19], [12.15, 3.94, 14.54], [10.05, 10.38, 13.37], [5.98, 2.09, 5.03], [5.37, 7.25, 11.26], [14.82, 3.87, 8.38], [12.15, 12.4, 11.07], [8.67, 3.03, 7.68], [14.2, 13.65, 3.71], [0.38, 14.38, 1.61], [0.51, 12.85, 13.2], [12.5, 11.31, 5.75], [0.89, 12.16, 6.26]], "Se": [[5.55, 13.4, 12.85], [1.4, 3.28, 0.99], [1.1, 9.62, 14.47], [14.61, 11.61, 8.37], [0.97, 3.68, 11.9], [7.26, 6.32, 12.34], [1.17, 7.05, 2.41], [6.4, 7.3, 5.36], [4.35, 9.02, 12.51], [9.38, 10.18, 0.72], [7.63, 6.88, 1.82], [11.61, 1.28, 6.43], [13.89, 13.07, 0.2], [7.24, 1.91, 13.88], [1.03, 7.62, 11.34], [10.94, 12.3, 8.99], [2.89, 6.06, 14.46], [13.98, 4.02, 6.15], [1.48, 5.6, 8.43], [9.95, 4.66, 6.48], [0.99, 1.87, 9.05], [8.65, 2.88, 2.73], [4.29, 5.17, 11.01], [8.36, 9.96, 11.76]], "Te": [[7.95, 11.88, 7.31], [7.98, 13.44, 0.84], [7.02, 0.39, 9.7], [14.86, 8.2, 5.93], [10.45, 12.9, 12.97], [6.08, 3.75, 3.06], [13.53, 10.27, 11.55], [8.29, 7.39, 8.65], [1.82, 0.41, 13.03], [12.59, 3.91, 9.69], [5.91, 8.64, 9.13], [12.01, 1.87, 12.94], [9.1, 3.34, 10.26], [2.78, 13.29, 1.82], [10.41, 11.74, 4.24], [4.34, 0.63, 1.57], [12.27, 5.77, 3.52], [6.24, 13.38, 5.83], [13.68, 6.0, 14.36], [13.99, 14.25, 11.24], [6.29, 12.07, 2.55], [2.59, 11.82, 10.77], [12.56, 2.35, 1.72], [6.97, 12.6, 9.83], [6.19, 3.56, 7.21], [12.81, 9.53, 2.21], [9.46, 8.62, 4.8], [7.93, 0.41, 4.6], [11.23, 6.98, 11.76], [10.02, 0.7, 10.07], [5.5, 10.56, 0.28], [4.38, 8.49, 1.61], [3.82, 10.33, 4.49], [3.86, 7.43, 5.09], [4.14, 0.07, 9.03], [11.64, 14.21, 3.56], [0.35, 14.7, 5.9], [3.74, 0.71, 5.02], [9.67, 4.67, 14.4], [3.43, 4.48, 4.55], [12.4, 8.91, 6.86], [3.24, 11.39, 6.99]]}}, "density": {"method": "The volume that VASP's r²SCAN+rVV10 gave after the learned potential's quench.", "known_error": "It was about 4% under the measured density in 32 chalcogenide glasses and films.", "g_per_cm3": 4.85}, "thermal_conductivity": {"method": "Calculated by the harmonic theory of Allen and Feldman, in r²SCAN+rVV10 without spin, by our plane-wave PAW DFT code. That relaxed the cell's atoms again at its volume, to 0.003 eV/Å, and found its force constants by perturbation theory, at 300 eV and Γ. They were interpolated to 4×4×4 wavevectors, with the long-ranged forces of the Born charges. A mode's diffusivity sums its couplings to the others by the heat flux, and we gave that sum's delta function a Gaussian's standard deviation of 0.33 meV, which is four spacings of the lower half of the modes. The modes have Bose–Einstein statistics, and the structure is frozen at every temperature. Anharmonicity, the long free paths of sound waves, any electrons' heat and a film's interfaces are left out.", "known_error": "It usually reads low, and it failed its check on changes. For about 35 chalcogenide glasses and films at room temperature, it gave a median of about 0.75 of the measured value, and 0.6 to 1.15 for eight in ten. Most bulk selenides read about 0.7, as did Ge₂Sb₂Te₅, the best-measured film, while one laboratory's films and two Te-rich glasses mostly read high. It followed the changes among bulk Ge–Ga–Se glasses, but among like tellurides it did worse than assuming none. Other temperatures are unchecked, and many such glasses soften or crystallise below 600 K.", "at_300_k_w_per_m_k": 0.121, "along_x_y_and_z_at_300_k_w_per_m_k": [0.143, 0.0997, 0.119], "by_temperature_w_per_m_k": {"100 K": 0.112, "150 K": 0.117, "200 K": 0.119, "250 K": 0.12, "300 K": 0.121, "400 K": 0.121, "500 K": 0.121, "600 K": 0.122}}, "dielectric_response": {"method": "Perturbation theory in r²SCAN+rVV10 by our DFT code, on one shifted k-point, with the ions' part from the harmonic modes at Γ. One soft mode can dominate that part in a cell.", "known_error": "These weren't checked against measurements, and defect levels in a quenched cell's gap can inflate them. In 99 chalcogenide cells the electronic constant was a median 6% above that of a method in VASP, and the static one 9%. In this cell, the program warned that the k-points may be too few for this response.", "electronic_dielectric_constant": 10.7, "static_dielectric_constant": 19.9, "mean_born_charges_e": {"As": 1.05, "Ge": 2.11, "Se": -1.56, "Te": -0.57}}, "run_times": ["r²SCAN+rVV10 relaxation, perturbation theory with a field and Allen–Feldman sums in our DFT code (100 atoms): 3,001 s on 16 vCPUs (AMD EPYC)."]}